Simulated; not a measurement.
{"formula": "Y3Zn9Ge2", "space_group": "Immm", "property": "plasma frequency and Fermi velocity", "method": {"name": "r²SCAN", "program": "The DFT code and BoltzTraP2 26.3.1", "known_error": "In our tests on 28 metals, its plasma frequencies missed the measured ones by 13% in the median and were mostly too high, most of all in the magnets Fe and FeSn, at 1.7 and 2.6 times the measured."}, "notes": ["BoltzTraP2 interpolated the bands from 1031 irreducible k-points. The sums over the Fermi surface are at 300 K, without spin–orbit coupling. The plasma frequency is Drude's, unscreened. All electrons are taken to have one mean free path λ, which isn't calculated. Correlations that make electrons heavier are left out."], "values": {"plasma_frequency_eV": 3.83, "rms_fermi_velocity_1e5_m_per_s": 5.85, "resistivity_times_mean_free_path_1e-16_ohm_m2": 20.8, "lowest_plasma_frequency_eV": 3.3, "highest_plasma_frequency_eV": 4.58, "resistivity_times_mean_free_path_along_best_axis_1e-16_ohm_m2": 15.1, "resistivity_times_mean_free_path_along_worst_axis_1e-16_ohm_m2": 26.4}, "structure": {"cell": {"a": 4.214, "b": 9.668, "c": 12.211}, "sites": [["Y", "2a", 0, 0, 0], ["Y", "4i", 0, 0, 0.3102], ["Zn", "2d", 0.5, 0, 0.5], ["Zn", "8l", 0, 0.2713, 0.1468], ["Zn", "8l", 0, 0.3729, 0.3398], ["Ge", "4h", 0, 0.2088, 0.5]], "relaxed_in": "r²SCAN", "starting_structure": "a calculated one from the Alexandria database"}, "ground_state": {"method": "r²SCAN", "program": "dft", "energy_above_hull_meV_per_atom": 111, "magnetic_order": "none"}, "notes_on_the_results": {"notes": ["The plasma frequency is 4.58 eV along a, 3.50 along b and 3.30 along c, with a root mean square of 3.83. On their own k-mesh, these sums have 0.29 states per eV and atom at the Fermi level.", "The resistivity times λ is 15.1 × 10⁻¹⁶ Ω m² along a, 24.9 along b and 26.4 along c, with a harmonic mean of 20.8."]}, "run_times": {"this_property": ["r²SCAN single point with band energies, 7 runs (14 atoms, 192 k-points): from 13 s (bands at 372 k-points) to 34 s (bands at 320 k-points) on 16 vCPUs, summing to 2.7 min.", "BoltzTraP2, band interpolation and Boltzmann transport, 4 runs (14 atoms, 7 bands): from 5 s (60 irreducible k-points) to 12 s (1,031 irreducible k-points) on 4 vCPUs (AMD EPYC), summing to 30 s.", "Together these used 45 vCPU-minutes."]}}